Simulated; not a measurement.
{"step": "Ta(NH2)Br3* → TaBr3* + NH2*", "face": "ε-TaN(10-11)", "about": "Part of a network of reactions for the thermal atomic layer deposition of TaN on itself. The slab was cut from the crystal at rev-vdW-DF2's lattice (a = 5.210, c = 2.913 Å), and is 9.2 Å thick, with its lowest 58% of atoms held and N outermost. In rev-vdW-DF2 it had the lowest surface energy of 12 endings with the film's own formula, of 4 low-index faces that aren't polar, each in its smallest cell. In rev-vdW-DF2's tests of this slab with Cl, CO and an adatom, a finer k-mesh than the energies' moved an energy of adsorption by up to 0.02 eV (0.7%), a wider cell (where the site was the same) by 0.006 eV (0.3%), and more held layers by 0.03 eV (1.1%), where the percentages are of those energies' mean size. Vibrations are taken on a rigid slab, so by the reduced mass the stretch of a bond to one of its N, other than H's, can be a quarter or more too low. The film is taken to be this form of the crystal, though it may grow in another, or be amorphous.", "method": "Plane-wave PAW DFT in our DFT code. rev-vdW-DF2 made the structures and vibrations, from starts that learned potentials proposed, and r²SCAN+rVV10, optB88-vdW and RPBE are single points on those structures. optB88-vdW is close kin to rev-vdW-DF2, so their agreement shows little, and RPBE has no dispersion, so it binds large fragments too weakly. A star marks what is adsorbed. Each fragment is alone in its cell on a clean face, where a film that grows is crowded and rough. Energies are electronic, with no zero-point energy unless they say so. The slab is Ta48N48, with its lowest 56 atoms held, in a cell of 1.12 nm² by 25 Å, with a dipole correction. Its k-mesh is 2×2 shifted for structures and 3×3 shifted for energies, which are extrapolated from a Gaussian smearing of 0.2 eV. Each energy had a search for lower electronic states. rev-vdW-DF2's also tested for a magnet, and the other methods have spin only where it found one. Wavenumbers are with the slab held still, so by the reduced mass the stretch of a bond to one of its atoms is too low, by up to about half where that atom is much the lighter. Reactants and products are each at their lowest found, and apart, from runs that aren't among those timed here. Atoms count as bonded within 1.22 times the sum of their covalent radii plus 0.1 Å, and hollows of different stacking aren't told apart.", "search": "The learned potential PET-MAD began 18 scans and 40 guesses with the bonds half made, and refined the lowest, which it also tried at 24 other places. Another learned potential climbed from 32 copies of the lowest tops. DFT tried 4 of the lowest paths, and a lower one may exist. Moves between sites and conformers are taken to be faster than the step. One calculator jumped between all these structures, which is the likely cause of any warning on its trajectory's energy.", "known_errors": ["Against 15 barriers of small molecules on Ru, Rh, Ir and NiAl, derived from measurements (three are those of functionals that match molecular beams, one of them RPBE), the mean absolute error was 0.41 eV (46% of the mean size) in rev-vdW-DF2, 0.50 (55%) in r²SCAN+rVV10, 0.35 (39%) in optB88-vdW and 0.16 (18%) in RPBE. On average rev-vdW-DF2 put the 7 from the gas 0.56 eV (77%) too low, the 5 splittings on the surface 0.29 eV (31%) too low and the 3 recombinations 0.28 eV (22%) too high. In rev-vdW-DF2, 29 differences between them of over 0.2 eV (0.87 on average) were 58% off, and 86% had the right sign. So rev-vdW-DF2 missed our pass mark (0.2 eV and 25%, with differences under 50% off and 85% right in sign). RPBE met it. Trends between faces are barely tested. No measured case had a halogen, a precursor or a large ligand, or was on Mo or a silicide.", "In all 26 whole reactions that were checked against tabulated enthalpies (of metal halides, carbonyls and RuO₄), all four methods put the way from the gaseous precursor to the film too far uphill, by a mean 1.6 to 1.9 eV a molecule (47% to 57% of the mean size). Their spread doesn't show this error, and how it's shared among the steps is unknown.", "A random 162 steps were searched again on PET-MAD alone, about three times as hard and from another seed. In rev-vdW-DF2 its top was over 0.1 eV lower (about 14% of a typical barrier) in 24, and that much higher in 11. Only 10 of the lower ones were converged saddles that lead to the products, and those were at most 0.5 eV lower.", "As a test of the program alone, VASP made r²SCAN+rVV10 single points on the same structures for 1099 steps of smaller fragments without spin. Its barriers differed from our DFT code's by a mean 0.004 eV (0.6% of their mean size), and by at most 0.03."], "outcome": "The top is a saddle that was converged on DFT's forces, with a negative curvature along its mode. DFT relaxations from its two sides gave the structures before and after it. Those could stop at 0.05 eV/Å, so either may be a shelf and no true minimum.", "top_above_the_reactants_eV": {"rev-vdW-DF2": 0.67, "r²SCAN+rVV10": 0.73, "optB88-vdW": 0.7, "RPBE": 0.44, "range": "0.29 eV, 46% of their mean size (0.06 eV without RPBE)"}, "reaction_energy_eV": {"rev-vdW-DF2": -0.56, "r²SCAN+rVV10": -0.57, "optB88-vdW": -0.5, "RPBE": -0.52, "range": "0.07 eV, 13% of their mean size (0.07 eV without RPBE)", "signs": "agree"}, "rates": {"about": "By transition-state theory, at kT/h over the highest in free energy of the top and the two sides, with no tunnelling, diffusion or count of equivalent paths. Where two fragments meet, a constant is per site, and is to be multiplied by both coverages. The adsorbate's atoms vibrate harmonically on a rigid slab, with imaginary modes and those under 50 cm⁻¹ raised to that, which understates the entropy of what is loosely bound.", "°C": [200, 300, 400], "forward": {"rev-vdW-DF2_zero_point_change_to_the_top_eV": -0.04, "rev-vdW-DF2_prefactor_over_the_top_at_300_°C_per_s": "1.3e+13", "log10_rate_constant_per_s": {"rev-vdW-DF2": [6.4, 7.6, 8.5], "r²SCAN+rVV10": [5.8, 7.1, 8.0], "optB88-vdW": [6.1, 7.3, 8.2], "RPBE": [8.8, 9.6, 10.2], "range": [3.0, 2.5, 2.2], "range_without_RPBE": [0.6, 0.5, 0.5]}}, "backward": {"rev-vdW-DF2_zero_point_change_to_the_top_eV": -0.05, "rev-vdW-DF2_prefactor_over_the_top_at_300_°C_per_s": "1.9e+13", "log10_rate_constant_per_s": {"rev-vdW-DF2": [0.6, 2.8, 4.4], "r²SCAN+rVV10": [-0.1, 2.3, 4.0], "optB88-vdW": [0.9, 3.1, 4.7], "RPBE": [3.5, 5.2, 6.5], "range": [3.6, 2.9, 2.5], "range_without_RPBE": [1.0, 0.8, 0.7]}}}, "in_rev-vdW-DF2": {"apart": {"Ta(NH2)Br3*": "Ta to 1 N and 4 Ta; Br to 1 Ta (×2); Br to 2 Ta; N to 1 Ta", "TaBr3*": "Ta to 2 N and 5 Ta; Br to 2 Ta; Br to 1 Ta (×2)", "NH2*": "N to 2 Ta"}, "along_the_path": {"before": {"eV_against_the_top_on_the_structures_mesh": -0.45, "parting_Ta1–N5_Å": 2.55, "bonded": "Ta to 2 N and 4 Ta; Br to 1 Ta (×2); N to 2 Ta"}, "top": {"eV_against_the_top_on_the_structures_mesh": 0.0, "parting_Ta1–N5_Å": 3.6, "bonded": "Ta to 2 N and 4 Ta; Br to 1 Ta (×2); N to 1 Ta"}, "after": {"eV_against_the_top_on_the_structures_mesh": -1.59, "parting_Ta1–N5_Å": 4.1, "bonded": "Ta to 2 N and 4 Ta; Br to 1 Ta; Br to 2 Ta; N to 2 Ta"}}, "at_the_top": {"bonds_to_the_slab_Å": {"Ta1–N(s)": [1.99, 2.19], "Ta1–Ta(s)": [2.88, 2.94, 3.03, 3.65], "Br2–Ta(s)": [2.7], "Br4–Ta(s)": [2.8], "N5–Ta(s)": [2.02]}, "own_bonds_Å": {"Ta1–Br2": 2.63, "Ta1–Br3": 2.52, "Ta1–Br4": 2.74, "N5–H6": 1.03, "N5–H7": 1.02}, "bader_charge_e": -0.55, "bader_charges_e": {"Ta1": 1.62, "Br2": -0.53, "Br3": -0.56, "Br4": -0.57, "N5": -1.24, "H6": 0.39, "H7": 0.36}, "work_function_eV": {"clean": 4.28, "with_it": 4.81}, "d_band_centre_of_the_bonded_atoms_when_clean_eV": 0.92, "largest_move_of_a_slab_atom_Å": 0.2, "wavenumbers_cm-1": "107i 30 32 48 53 83 101 119 126 138 160 168 190 227 425 533 561 633 1485 3352 3434", "structure_Å": "Ta1 0.00 0.00 1.12; Br2 2.34 -1.00 1.79; Br3 -0.96 -0.41 3.41; Br4 0.77 2.52 1.85; N5 -2.97 2.03 1.27; H6 -2.31 2.27 2.02; H7 -3.51 1.21 1.57; Ta(s) -1.79 0.49 -1.27; Ta(s) 0.11 -2.15 -0.89; Ta(s) 0.15 3.09 -0.82; N(s) 0.26 1.02 -0.80; Ta(s) 2.34 0.43 -0.50; N(s) -1.39 -1.06 0.18; Ta(s) -3.05 3.13 -0.43"}}, "notes": ["Past the top further bonds part, to give TaBr2* + NH2* + Br*, so the path doesn't end at the equation's products, and any backward rate follows only from detailed balance."], "run_times": ["a search for a fragment's poses with the learned potential PET-MAD (103 atoms): 749 s on 16 vCPUs (AMD EPYC).", "a search for a step's saddles with the learned potential PET-MAD (103 atoms): 1,069 s on 16 vCPUs (AMD EPYC).", "rev-vdW-DF2 search for a saddle and its ends in our DFT code, with the learned potential PET-MAD choosing the steps, 2 runs (103 atoms): 1,616 to 3,321 s each on 16 vCPUs (AMD EPYC, Intel Xeon).", "rev-vdW-DF2 relaxation of a slab in our DFT code (96 atoms): 72 s on 16 vCPUs (AMD EPYC).", "rev-vdW-DF2 single point on a slab in our DFT code, with a search for lower electronic states, 3 runs (96 to 103 atoms): 51 to 1,184 s each on 16 vCPUs (Intel Xeon).", "r²SCAN+rVV10 single point on a slab in our DFT code, with a search for lower electronic states, 2 runs (96 to 103 atoms): 374 to 514 s each on 16 vCPUs (AMD EPYC, Intel Xeon).", "optB88-vdW single point on a slab in our DFT code, with a search for lower electronic states, 2 runs (96 to 103 atoms): 78 to 134 s each on 16 vCPUs (AMD EPYC, Intel Xeon).", "RPBE single point on a slab in our DFT code, with a search for lower electronic states, 2 runs (96 to 103 atoms): 66 to 153 s each on 16 vCPUs (AMD EPYC, Intel Xeon).", "searches for saddles and their ends with a learned potential, and not DFT (103 atoms): 24 s on one shared H100.", "rev-vdW-DF2 force constants of an adsorbate by finite differences in our DFT code, 2 runs (103 atoms): 499 to 1,567 s each on 16 vCPUs (AMD EPYC, Intel Xeon)."]}